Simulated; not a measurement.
{"formula": "Hf5O2N5", "space_group": "C2/m", "property": "Bader charges", "method": {"name": "r²SCAN, with Bader's analysis of the density", "program": "our DFT code", "known_error": "In our tests on over 100 crystals, our DFT code's and VASP's mean charges of an element differed by 0.01 e in the median, and by about 0.3 e at most, in perchlorates, where our DFT code's match a calculation with all the electrons."}, "notes": ["Sites are numbered by element in the order of the structure's list, and are given only where an element's atoms differ by 0.05 e or more.", "A Bader charge is not an oxidation state: in a salt it's usually smaller, and in an alloy it also counts how the atoms share the space.", "Our own script averages the atoms' charges, and gives any maximum of the density on a bond between two like atoms of a non-metal or metalloid to those atoms.", "Electrons between the atoms, as in an electride, count as an atom's unless the density has a maximum there.", "The values leave out spin–orbit coupling."], "structure": {"cell": {"a": 10.386, "b": 3.06, "c": 9.094, "beta": 105.5}, "sites": [["Hf", "2a", 0, 0, 0], ["Hf", "4i", 0.1126, 0, 0.4234], ["Hf", "4i", 0.2965, 0, 0.1903], ["O", "4i", 0.045, 0, 0.7872], ["N", "2d", 0, 0.5, 0.5], ["N", "4i", 0.2626, 0, 0.6469], ["N", "4i", 0.3436, 0, 0.9471]], "relaxed_in": "r²SCAN", "starting_structure": "a calculated one from the Materials Project"}, "values": {"mean_charges_e": {"Hf": 2.38, "O": -1.42, "N": -1.82}, "charges_of_unlike_sites_e": {"Hf1": 2.37, "Hf2": 2.35, "Hf3": 2.42}, "mean_basin_volumes_Å3": {"Hf": 10.4, "O": 11.7, "N": 12.7}}, "ground_state": {"method": "r²SCAN", "program": "our DFT code", "energy_above_hull_meV_per_atom": 60, "magnetic_order": "none"}, "notes_on_the_results": {"notes": ["The remaining notes are on the crystal's structure and ground state.", "An estimate puts this formula's other structure higher. It rests on a stored DFT result in VASP's r²SCAN, shifted by a fit to the scale of our DFT code's r²SCAN. Only the shift depends on a structure that a learned potential relaxed."]}, "run_times": {"this_property": ["Our DFT code, r²SCAN single point with Bader charges (12 atoms, 750 k-points): 19 s on 16 vCPUs (AMD EPYC)."]}}